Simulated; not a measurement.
{"formula": "C16H10I2O2", "space_group": "C2/c", "property": "orbital make-up of the electronic states", "method": {"name": "r²SCAN+rVV10, with Löwdin's projections of the states", "program": "our DFT code", "known_error": "In our tests on 61 crystals, our DFT code and VASP agreed within 0.05 eV on a centre and 1 point on a share nine times in ten, but another choice of orbitals often changes a share by 10 to 60% of itself, and typically moves a centre by 0.1 eV, or by 0.3 for an early metal's d and 0.7 for a metal's p."}, "notes": ["Our DFT code projects the states on free atoms' orbitals, made orthogonal by Löwdin's method, and our own script averages over energy, so counts and shares are approximate.", "A shell's centre is the mean energy of the middle 80% of its filled states, over all its element's atoms, and its marks are the means around their 10% and 90% points. Its count includes its share of the bonds, so a formally empty shell has one too.", "What a shell has below the lowest energy that is counted, as in the 2s bands of N, O and F, is left out, so its count can be short.", "Energies are from the valence-band top, and states are counted down to −12 eV. A shell may have gaps between its marks, so its centre is a mean and needn't be a level. Weight in a distant band can pull a mark far out, and the centre too.", "The shares of the highest filled and the lowest empty state are means over any states that are degenerate with them. Those within 0.3 eV can differ, since a flatter band nearby can outweigh that state.", "The rest of the states lies in shells that aren't named, such as most elements' outer s, or in no orbital, as between the atoms.", "These states are calculated without spin–orbit coupling, which would split I 5p.", "The remaining notes are on the crystal's structure and ground state.", "In a crystal of molecules, the gap in r²SCAN+rVV10 was typically 35 to 45% narrower than by G₀W₀ in our tests."], "structure": {"cell": {"a": 14.956, "b": 7.084, "c": 14.028, "beta": 92.09}, "sites": [["C", "8f", 0.0159, 0.0661, 0.2949], ["C", "8f", 0.027, 0.2431, 0.354], ["C", "8f", 0.1181, 0.3116, 0.377], ["C", "8f", 0.1327, 0.4254, 0.4577], ["C", "8f", 0.1889, 0.2702, 0.318], ["C", "8f", 0.2171, 0.4987, 0.4785], ["C", "8f", 0.213, 0.0397, 0.5814], ["C", "8f", 0.2271, 0.1543, 0.6612], ["H", "8f", 0.0783, 0.4535, 0.5046], ["H", "8f", 0.1471, 0.0187, 0.0654], ["H", "8f", 0.1775, 0.1828, 0.2553], ["H", "8f", 0.1722, 0.1863, 0.707], ["H", "8f", 0.2283, 0.4154, 0.0418], ["O", "8f", 0.0401, 0.3191, 0.1172], ["I", "8f", 0.0483, 0.1758, 0.8749]], "relaxed_in": "r²SCAN+rVV10", "starting_structure": "a measured one from the Crystallography Open Database"}, "values": {"filled_shells": {"C 2p": {"electrons_per_atom": 2.7, "centre_eV": -4.46, "lower_mark_eV": -9.3, "upper_mark_eV": -0.8}, "H 1s": {"electrons_per_atom": 0.7, "centre_eV": -5.36, "lower_mark_eV": -9.4, "upper_mark_eV": -2.7}, "O 2p": {"electrons_per_atom": 4.5, "centre_eV": -3.46, "lower_mark_eV": -6.5, "upper_mark_eV": -0.5}, "I 5p": {"electrons_per_atom": 4.8, "centre_eV": -1.5, "lower_mark_eV": -4.5, "upper_mark_eV": -0.2}}, "shares_within_0.3_eV_of_the_valence_band_top_percent": {"I 5p": 47, "C 2p": 32, "O 2p": 19, "the rest": 2}, "shares_within_0.3_eV_of_the_conduction_band_bottom_percent": {"C 2p": 47, "I 5p": 25, "O 2p": 20, "the rest": 8}, "shares_of_the_highest_filled_state_percent": {"I 5p": 46, "C 2p": 34, "O 2p": 18, "the rest": 1}, "shares_of_the_lowest_empty_state_percent": {"C 2p": 46, "I 5p": 26, "O 2p": 19, "the rest": 9}}, "ground_state": {"method": "r²SCAN+rVV10", "program": "our DFT code", "energy_above_hull_meV_per_atom": 271, "magnetic_order": "none"}, "notes_on_the_results": {"notes": ["The remaining notes are on the crystal's structure and ground state.", "Its volume ends 6% smaller than in the measured structure from which it began. The calculation leaves out thermal and zero-point expansion."]}, "run_times": {"this_property": ["Our DFT code, r²SCAN+rVV10 single point with density of states (60 atoms, 48 k-points, 324-point k-mesh for the density of states): 92 s on 16 vCPUs (AMD EPYC)."]}}